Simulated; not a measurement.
{"formula": "CoPdZn2", "space_group": "P4/mmm", "property": "plasma frequency and Fermi velocity", "method": {"name": "r²SCAN", "program": "The DFT code and BoltzTraP2 26.3.1", "known_error": "In our tests on 28 metals, its plasma frequencies missed the measured ones by 13% in the median and were mostly too high, most of all in the magnets Fe and FeSn, at 1.7 and 2.6 times the measured."}, "notes": ["BoltzTraP2 interpolated the bands from 324 irreducible k-points. The sums over the Fermi surface are at 300 K, without spin–orbit coupling. The plasma frequency is Drude's, unscreened. All electrons are taken to have one mean free path λ, which isn't calculated. Correlations that make electrons heavier are left out.", "These are the figures of the magnetic order that is given, and can change much with that order.", "The remaining notes are on the crystal's structure and ground state.", "r²SCAN puts the magnetic metals Cr, Fe and Co too low in energy beside many of their compounds, so one that has been made can seem unstable, most of all where that element is among its competing phases.", "r²SCAN can give a metal moments that are too large, or that the real one lacks, and can choose the wrong order."], "values": {"plasma_frequency_eV": 5.98, "rms_fermi_velocity_1e5_m_per_s": 7.89, "resistivity_times_mean_free_path_1e-16_ohm_m2": 12.1, "lowest_plasma_frequency_eV": 5.64, "highest_plasma_frequency_eV": 6.59, "resistivity_times_mean_free_path_along_best_axis_1e-16_ohm_m2": 11.5, "resistivity_times_mean_free_path_along_worst_axis_1e-16_ohm_m2": 12.5, "spin_polarisation_of_current_percent": 57}, "structure": {"cell": {"a": 2.842, "c": 6.482}, "sites": [["Co", "1a", 0, 0, 0], ["Pd", "1b", 0, 0, 0.5], ["Zn", "2h", 0.5, 0.5, 0.2397]], "relaxed_in": "r²SCAN", "starting_structure": "a calculated one from the Alexandria database"}, "ground_state": {"method": "r²SCAN", "program": "dft", "energy_above_hull_meV_per_atom": 78, "magnetic_order": "ferromagnetic"}, "notes_on_the_results": {"notes": ["The plasma frequency is 5.64 eV in the ab plane and 6.59 along c, with a root mean square of 5.98.", "The resistivity times λ is 12.5 × 10⁻¹⁶ Ω m² in the ab plane and 11.5 along c, with a harmonic mean of 12.1.", "The mean plasma frequency is 5.29 eV for the majority spin and 2.77 eV for the minority spin, which add in squares. In these sums the two spins have 0.17 and 0.12 states per eV and atom, with root-mean-square velocities of 9.22 and 5.63 × 10⁵ m/s. With one relaxation time, the current's spin polarisation is 57%, in favour of the majority spin."]}, "run_times": {"this_property": ["r²SCAN single point with band energies, 3 runs (4 atoms, 4,624 k-points, spin-polarised): from 15 s (bands at 320 k-points) to 18 s (bands at 135 k-points) on 16 vCPUs (AMD EPYC), summing to 49 s.", "BoltzTraP2, band interpolation and Boltzmann transport, 2 runs (4 atoms, 8 bands): 18 s (324 irreducible k-points) and 20 s (135 irreducible k-points) on 4 vCPUs (AMD EPYC).", "Together these used 16 vCPU-minutes."]}}